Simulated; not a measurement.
{"series": "A film of tetragonal (P4mm) PbTiO₃ (001), ending in TiO₂, at the polar bulk's lattice, between Pt(001) electrodes", "what_changes": "the film's thickness", "about": "These values are gathered from the members' own records, and the series may have further members that aren't given here. A pair of members is compared in the methods that have both. The methods disagree on it if two put it in opposite orders, each by more than any stated margin, and it's otherwise too close to tell if one is within that margin. Signs are counted likewise. A percentage is null where the mean size is within the margin. Agreement between methods doesn't show that they're right.", "quantities": [{"quantity": "the electron barrier at the top electrode, with the polarisation pointing towards it, with HSE06's band edges, in eV", "methods_and_checks": ["Each is a shorted, periodic stack at 0 K, relaxed in r²SCAN+rVV10 in VASP from one domain, with interfaces that the learned potential PET-MAD proposed. The other methods are single points on that structure. The electrodes are strained onto the film, by amounts and in cells that can differ between members. An alloy is one ordered arrangement. A stack with an electrode of pure Fe, Co or Ni has collinear spin, and any other has no spin, even if it's magnetic. A barrier is the distance from the Fermi level to the film's band edge, extrapolated to its outermost cations along the straight line of the electrostatic potential at its middle's atoms, whose slope is the field. In a polar (001) fluorite that line is fitted with a tail from each face, which falls to 31% a plane, so its field is the one that the middle would have without the faces' distortions. The values with HSE06's edges are r²SCAN+rVV10's, moved by HSE06's shift of the edge in the film's bulk, so for one bulk their changes are r²SCAN+rVV10's own. These ideal interfaces miss our marks against measured ones, which are rough, oxidised and full of defects. Our 52 barriers with HSE06's edges are a mean of 0.6 eV (28%) off, counting three that we couldn't calculate as wholly wrong, and their changes between electrodes 0.47 eV (94%), with 71% of signs right. In GaN the Fermi level always came out too near the valence band, by up to 1.2 eV. In our own tests, HSE06 in the whole stack differed from its edges alone by a mean of 0.15 eV, and by up to 0.7 (25%). An electrode twice as thick moved two stacks' barriers by up to 0.07 eV (3%), and Quantum ESPRESSO matched VASP's PBEsol barriers to a mean of 0.01 eV (under 1%). Faces of nearly the same energy can have very different barriers, and the search can miss a lower one. Between HfO₂, Hf₀.₅Zr₀.₅O₂ and ZrO₂ on one electrode, beyond the usual shift between those films, 30% of the barriers differed by over 0.25 eV (14% of their mean), and the worst by 2.5 eV, which can reverse the change on switching. So such a difference may come from the face that was found, and not from the film or electrode."], "members": [{"member": "9 cation planes", "note": "It has doubts on carriers that may spill into the film in r²SCAN+rVV10 and its thinness.", "HSE06's edges on r²SCAN+rVV10's line-up": 0.64}, {"member": "13 cation planes", "note": "It has doubts on carriers that may spill into the film in r²SCAN+rVV10.", "HSE06's edges on r²SCAN+rVV10's line-up": 0.79}, {"member": "17 cation planes", "note": "It has doubts on a band edge that may pin a lower method.", "HSE06's edges on r²SCAN+rVV10's line-up": 0.86}, {"member": "21 cation planes", "note": "It has doubts on a band edge that may pin a lower method.", "HSE06's edges on r²SCAN+rVV10's line-up": 0.95}, {"member": "25 cation planes", "note": "It has doubts on a band edge that may pin a lower method.", "HSE06's edges on r²SCAN+rVV10's line-up": 0.97}]}, {"quantity": "the electron barrier at the top electrode, with the polarisation pointing towards it, in eV", "methods_and_checks": ["Each is a shorted, periodic stack at 0 K, relaxed in r²SCAN+rVV10 in VASP from one domain, with interfaces that the learned potential PET-MAD proposed. The other methods are single points on that structure. The electrodes are strained onto the film, by amounts and in cells that can differ between members. An alloy is one ordered arrangement. A stack with an electrode of pure Fe, Co or Ni has collinear spin, and any other has no spin, even if it's magnetic. A barrier is the distance from the Fermi level to the film's band edge, extrapolated to its outermost cations along the straight line of the electrostatic potential at its middle's atoms, whose slope is the field. In a polar (001) fluorite that line is fitted with a tail from each face, which falls to 31% a plane, so its field is the one that the middle would have without the faces' distortions. These ideal interfaces miss our marks against measured ones, which are rough, oxidised and full of defects. Our 52 barriers with HSE06's edges are a mean of 0.6 eV (28%) off, counting three that we couldn't calculate as wholly wrong, and their changes between electrodes 0.47 eV (94%), with 71% of signs right. In GaN the Fermi level always came out too near the valence band, by up to 1.2 eV. In our own tests, HSE06 in the whole stack differed from its edges alone by a mean of 0.15 eV, and by up to 0.7 (25%). An electrode twice as thick moved two stacks' barriers by up to 0.07 eV (3%), and Quantum ESPRESSO matched VASP's PBEsol barriers to a mean of 0.01 eV (under 1%). Faces of nearly the same energy can have very different barriers, and the search can miss a lower one. Between HfO₂, Hf₀.₅Zr₀.₅O₂ and ZrO₂ on one electrode, beyond the usual shift between those films, 30% of the barriers differed by over 0.25 eV (14% of their mean), and the worst by 2.5 eV, which can reverse the change on switching. So such a difference may come from the face that was found, and not from the film or electrode."], "members": [{"member": "9 cation planes", "note": "It has doubts on carriers that may spill into the film in r²SCAN+rVV10 and its thinness.", "r²SCAN+rVV10": 0.12, "PBEsol": -0.03, "LDA": -0.07, "RPBE": 0.0, "TASK": 0.24}, {"member": "13 cation planes", "note": "It has doubts on carriers that may spill into the film in r²SCAN+rVV10.", "r²SCAN+rVV10": 0.27, "PBEsol": 0.1, "LDA": 0.06, "RPBE": 0.14, "TASK": 0.41}, {"member": "17 cation planes", "note": "It has doubts on a band edge that may pin a lower method.", "r²SCAN+rVV10": 0.33, "PBEsol": 0.16, "LDA": 0.11, "RPBE": 0.2, "TASK": 0.48}, {"member": "21 cation planes", "note": "It has doubts on a band edge that may pin a lower method.", "r²SCAN+rVV10": 0.43, "PBEsol": 0.25, "LDA": 0.2, "RPBE": 0.28, "TASK": 0.58}, {"member": "25 cation planes", "note": "It has doubts on a band edge that may pin a lower method.", "r²SCAN+rVV10": 0.45, "PBEsol": 0.27, "LDA": 0.22, "RPBE": 0.31, "TASK": 0.61}], "agreement": {"margin": 0.05, "all methods": {"on_each_member's_sign": {"agree": 4, "disagree": 1}, "on_each_pair's_order": {"agree": 8, "disagree": 0, "too_close_to_tell": 2}}, "PBEsol against r²SCAN+rVV10": {"on_each_member's_sign": {"agree": 4, "disagree": 0, "too_close_to_tell": 1}, "on_each_pair's_order": {"agree": 9, "disagree": 0, "too_close_to_tell": 1}, "mean_difference": -0.17, "mean_absolute_difference_as_percent_of_the_mean_size": 53.1, "mean_absolute_difference_in_changes_between_members_as_percent_of_their_mean_size": 8.5}, "LDA against r²SCAN+rVV10": {"on_each_member's_sign": {"agree": 4, "disagree": 1}, "on_each_pair's_order": {"agree": 8, "disagree": 0, "too_close_to_tell": 2}, "mean_difference": -0.216, "mean_absolute_difference_as_percent_of_the_mean_size": 67.5, "mean_absolute_difference_in_changes_between_members_as_percent_of_their_mean_size": 12.2}, "RPBE against r²SCAN+rVV10": {"on_each_member's_sign": {"agree": 4, "disagree": 0, "too_close_to_tell": 1}, "on_each_pair's_order": {"agree": 9, "disagree": 0, "too_close_to_tell": 1}, "mean_difference": -0.134, "mean_absolute_difference_as_percent_of_the_mean_size": 41.9, "mean_absolute_difference_in_changes_between_members_as_percent_of_their_mean_size": 8.5}, "TASK against r²SCAN+rVV10": {"on_each_member's_sign": {"agree": 5, "disagree": 0}, "on_each_pair's_order": {"agree": 9, "disagree": 0, "too_close_to_tell": 1}, "mean_difference": 0.144, "mean_absolute_difference_as_percent_of_the_mean_size": 45.0, "mean_absolute_difference_in_changes_between_members_as_percent_of_their_mean_size": 11.0}}}, {"quantity": "the electron barrier at the top electrode, with the polarisation pointing away from it, with HSE06's band edges, in eV", "methods_and_checks": ["Each is a shorted, periodic stack at 0 K, relaxed in r²SCAN+rVV10 in VASP from one domain, with interfaces that the learned potential PET-MAD proposed. The other methods are single points on that structure. The electrodes are strained onto the film, by amounts and in cells that can differ between members. An alloy is one ordered arrangement. A stack with an electrode of pure Fe, Co or Ni has collinear spin, and any other has no spin, even if it's magnetic. A barrier is the distance from the Fermi level to the film's band edge, extrapolated to its outermost cations along the straight line of the electrostatic potential at its middle's atoms, whose slope is the field. In a polar (001) fluorite that line is fitted with a tail from each face, which falls to 31% a plane, so its field is the one that the middle would have without the faces' distortions. The values with HSE06's edges are r²SCAN+rVV10's, moved by HSE06's shift of the edge in the film's bulk, so for one bulk their changes are r²SCAN+rVV10's own. These ideal interfaces miss our marks against measured ones, which are rough, oxidised and full of defects. Our 52 barriers with HSE06's edges are a mean of 0.6 eV (28%) off, counting three that we couldn't calculate as wholly wrong, and their changes between electrodes 0.47 eV (94%), with 71% of signs right. In GaN the Fermi level always came out too near the valence band, by up to 1.2 eV. In our own tests, HSE06 in the whole stack differed from its edges alone by a mean of 0.15 eV, and by up to 0.7 (25%). An electrode twice as thick moved two stacks' barriers by up to 0.07 eV (3%), and Quantum ESPRESSO matched VASP's PBEsol barriers to a mean of 0.01 eV (under 1%). Faces of nearly the same energy can have very different barriers, and the search can miss a lower one. Between HfO₂, Hf₀.₅Zr₀.₅O₂ and ZrO₂ on one electrode, beyond the usual shift between those films, 30% of the barriers differed by over 0.25 eV (14% of their mean), and the worst by 2.5 eV, which can reverse the change on switching. So such a difference may come from the face that was found, and not from the film or electrode."], "members": [{"member": "9 cation planes", "note": "It has doubts on carriers that may spill into the film in r²SCAN+rVV10 and its thinness.", "HSE06's edges on r²SCAN+rVV10's line-up": 1.26}, {"member": "13 cation planes", "note": "It has doubts on carriers that may spill into the film in r²SCAN+rVV10.", "HSE06's edges on r²SCAN+rVV10's line-up": 1.32}, {"member": "17 cation planes", "note": "It has doubts on a band edge that may pin a lower method.", "HSE06's edges on r²SCAN+rVV10's line-up": 1.35}, {"member": "21 cation planes", "note": "It has doubts on a band edge that may pin a lower method.", "HSE06's edges on r²SCAN+rVV10's line-up": 1.41}, {"member": "25 cation planes", "note": "It has doubts on a band edge that may pin a lower method.", "HSE06's edges on r²SCAN+rVV10's line-up": 1.42}]}, {"quantity": "the electron barrier at the top electrode, with the polarisation pointing away from it, in eV", "methods_and_checks": ["Each is a shorted, periodic stack at 0 K, relaxed in r²SCAN+rVV10 in VASP from one domain, with interfaces that the learned potential PET-MAD proposed. The other methods are single points on that structure. The electrodes are strained onto the film, by amounts and in cells that can differ between members. An alloy is one ordered arrangement. A stack with an electrode of pure Fe, Co or Ni has collinear spin, and any other has no spin, even if it's magnetic. A barrier is the distance from the Fermi level to the film's band edge, extrapolated to its outermost cations along the straight line of the electrostatic potential at its middle's atoms, whose slope is the field. In a polar (001) fluorite that line is fitted with a tail from each face, which falls to 31% a plane, so its field is the one that the middle would have without the faces' distortions. These ideal interfaces miss our marks against measured ones, which are rough, oxidised and full of defects. Our 52 barriers with HSE06's edges are a mean of 0.6 eV (28%) off, counting three that we couldn't calculate as wholly wrong, and their changes between electrodes 0.47 eV (94%), with 71% of signs right. In GaN the Fermi level always came out too near the valence band, by up to 1.2 eV. In our own tests, HSE06 in the whole stack differed from its edges alone by a mean of 0.15 eV, and by up to 0.7 (25%). An electrode twice as thick moved two stacks' barriers by up to 0.07 eV (3%), and Quantum ESPRESSO matched VASP's PBEsol barriers to a mean of 0.01 eV (under 1%). Faces of nearly the same energy can have very different barriers, and the search can miss a lower one. Between HfO₂, Hf₀.₅Zr₀.₅O₂ and ZrO₂ on one electrode, beyond the usual shift between those films, 30% of the barriers differed by over 0.25 eV (14% of their mean), and the worst by 2.5 eV, which can reverse the change on switching. So such a difference may come from the face that was found, and not from the film or electrode."], "members": [{"member": "9 cation planes", "note": "It has doubts on carriers that may spill into the film in r²SCAN+rVV10 and its thinness.", "r²SCAN+rVV10": 0.74, "PBEsol": 0.58, "LDA": 0.54, "RPBE": 0.61, "TASK": 0.94}, {"member": "13 cation planes", "note": "It has doubts on carriers that may spill into the film in r²SCAN+rVV10.", "r²SCAN+rVV10": 0.8, "PBEsol": 0.62, "LDA": 0.58, "RPBE": 0.66, "TASK": 1.02}, {"member": "17 cation planes", "note": "It has doubts on a band edge that may pin a lower method.", "r²SCAN+rVV10": 0.82, "PBEsol": 0.64, "LDA": 0.59, "RPBE": 0.68, "TASK": 1.04}, {"member": "21 cation planes", "note": "It has doubts on a band edge that may pin a lower method.", "r²SCAN+rVV10": 0.89, "PBEsol": 0.7, "LDA": 0.65, "RPBE": 0.74, "TASK": 1.12}, {"member": "25 cation planes", "note": "It has doubts on a band edge that may pin a lower method.", "r²SCAN+rVV10": 0.89, "PBEsol": 0.7, "LDA": 0.66, "RPBE": 0.74, "TASK": 1.12}], "agreement": {"margin": 0.05, "all methods": {"on_each_member's_sign": {"agree": 5, "disagree": 0}, "on_each_pair's_order": {"agree": 6, "disagree": 0, "too_close_to_tell": 4}}, "PBEsol against r²SCAN+rVV10": {"on_each_member's_sign": {"agree": 5, "disagree": 0}, "on_each_pair's_order": {"agree": 7, "disagree": 0, "too_close_to_tell": 3}, "mean_difference": -0.18, "mean_absolute_difference_as_percent_of_the_mean_size": 21.7, "mean_absolute_difference_in_changes_between_members_as_percent_of_their_mean_size": 17.9}, "LDA against r²SCAN+rVV10": {"on_each_member's_sign": {"agree": 5, "disagree": 0}, "on_each_pair's_order": {"agree": 6, "disagree": 0, "too_close_to_tell": 4}, "mean_difference": -0.224, "mean_absolute_difference_as_percent_of_the_mean_size": 27.1, "mean_absolute_difference_in_changes_between_members_as_percent_of_their_mean_size": 23.1}, "RPBE against r²SCAN+rVV10": {"on_each_member's_sign": {"agree": 5, "disagree": 0}, "on_each_pair's_order": {"agree": 7, "disagree": 0, "too_close_to_tell": 3}, "mean_difference": -0.142, "mean_absolute_difference_as_percent_of_the_mean_size": 17.1, "mean_absolute_difference_in_changes_between_members_as_percent_of_their_mean_size": 12.8}, "TASK against r²SCAN+rVV10": {"on_each_member's_sign": {"agree": 5, "disagree": 0}, "on_each_pair's_order": {"agree": 8, "disagree": 0, "too_close_to_tell": 2}, "mean_difference": 0.22, "mean_absolute_difference_as_percent_of_the_mean_size": 26.6, "mean_absolute_difference_in_changes_between_members_as_percent_of_their_mean_size": 17.9}}}, {"quantity": "the upward polarisation in the film's middle, as a share of the bulk's at the same strain, after relaxing from the upward state", "methods_and_checks": ["Each is a shorted, periodic stack at 0 K, relaxed in r²SCAN+rVV10 in VASP from one domain, with interfaces that the learned potential PET-MAD proposed. The other methods are single points on that structure. The electrodes are strained onto the film, by amounts and in cells that can differ between members. An alloy is one ordered arrangement. A stack with an electrode of pure Fe, Co or Ni has collinear spin, and any other has no spin, even if it's magnetic. The barriers' changes on switching also miss our mark. Eight are a mean of 0.7 eV (130%) from measured ones, which is worse than guessing no change. SrRuO₃'s screening length on BaTiO₃ is 2.1 and 3.4 times two measured ones. An electrode twice as thick moved two stacks' changes by 0.05 eV (14 and 10%). Faces of nearly the same energy can have very different barriers, and the search can miss a lower one. Between HfO₂, Hf₀.₅Zr₀.₅O₂ and ZrO₂ on one electrode, beyond the usual shift between those films, 30% of the barriers differed by over 0.25 eV (14% of their mean), and the worst by 2.5 eV, which can reverse the change on switching. So such a difference may come from the face that was found, and not from the film or electrode."], "members": [{"member": "9 cation planes", "note": "It has doubts on carriers that may spill into the film in r²SCAN+rVV10 and its thinness.", "r²SCAN+rVV10": 0.8}, {"member": "13 cation planes", "note": "It has doubts on carriers that may spill into the film in r²SCAN+rVV10.", "r²SCAN+rVV10": 0.91}, {"member": "17 cation planes", "note": "It has doubts on a band edge that may pin a lower method.", "r²SCAN+rVV10": 0.93}, {"member": "21 cation planes", "note": "It has doubts on a band edge that may pin a lower method.", "r²SCAN+rVV10": 0.96}, {"member": "25 cation planes", "note": "It has doubts on a band edge that may pin a lower method.", "r²SCAN+rVV10": 0.97}]}, {"quantity": "the top electrode's electron barrier with the polarisation pointing away from it, less that with it pointing towards it, in eV", "methods_and_checks": ["Each is a shorted, periodic stack at 0 K, relaxed in r²SCAN+rVV10 in VASP from one domain, with interfaces that the learned potential PET-MAD proposed. The other methods are single points on that structure. The electrodes are strained onto the film, by amounts and in cells that can differ between members. An alloy is one ordered arrangement. A stack with an electrode of pure Fe, Co or Ni has collinear spin, and any other has no spin, even if it's magnetic. A barrier is the distance from the Fermi level to the film's band edge, extrapolated to its outermost cations along the straight line of the electrostatic potential at its middle's atoms, whose slope is the field. In a polar (001) fluorite that line is fitted with a tail from each face, which falls to 31% a plane, so its field is the one that the middle would have without the faces' distortions. A cubic electrode on a perovskite starts from one registry in both polarities, and otherwise each polarity has its own lowest interfaces. A change in their bonding can outweigh the imperfect screening, and reverse the sign. The barriers' changes on switching also miss our mark. Eight are a mean of 0.7 eV (130%) from measured ones, which is worse than guessing no change. SrRuO₃'s screening length on BaTiO₃ is 2.1 and 3.4 times two measured ones. An electrode twice as thick moved two stacks' changes by 0.05 eV (14 and 10%). Faces of nearly the same energy can have very different barriers, and the search can miss a lower one. Between HfO₂, Hf₀.₅Zr₀.₅O₂ and ZrO₂ on one electrode, beyond the usual shift between those films, 30% of the barriers differed by over 0.25 eV (14% of their mean), and the worst by 2.5 eV, which can reverse the change on switching. So such a difference may come from the face that was found, and not from the film or electrode."], "members": [{"member": "9 cation planes", "note": "It has doubts on carriers that may spill into the film in r²SCAN+rVV10 and its thinness.", "r²SCAN+rVV10": 0.62, "PBEsol": 0.61, "LDA": 0.61, "RPBE": 0.61, "TASK": 0.7}, {"member": "13 cation planes", "note": "It has doubts on carriers that may spill into the film in r²SCAN+rVV10.", "r²SCAN+rVV10": 0.53, "PBEsol": 0.52, "LDA": 0.52, "RPBE": 0.53, "TASK": 0.61}, {"member": "17 cation planes", "note": "It has doubts on a band edge that may pin a lower method.", "r²SCAN+rVV10": 0.49, "PBEsol": 0.48, "LDA": 0.48, "RPBE": 0.48, "TASK": 0.56}, {"member": "21 cation planes", "note": "It has doubts on a band edge that may pin a lower method.", "r²SCAN+rVV10": 0.46, "PBEsol": 0.46, "LDA": 0.46, "RPBE": 0.46, "TASK": 0.54}, {"member": "25 cation planes", "note": "It has doubts on a band edge that may pin a lower method.", "r²SCAN+rVV10": 0.45, "PBEsol": 0.44, "LDA": 0.44, "RPBE": 0.44, "TASK": 0.52}], "agreement": {"margin": 0.05, "all methods": {"on_each_member's_sign": {"agree": 5, "disagree": 0}, "on_each_pair's_order": {"agree": 6, "disagree": 0, "too_close_to_tell": 4}}, "PBEsol against r²SCAN+rVV10": {"on_each_member's_sign": {"agree": 5, "disagree": 0}, "on_each_pair's_order": {"agree": 6, "disagree": 0, "too_close_to_tell": 4}, "mean_difference": -0.008, "mean_absolute_difference_as_percent_of_the_mean_size": 1.6, "mean_absolute_difference_in_changes_between_members_as_percent_of_their_mean_size": 4.9}, "LDA against r²SCAN+rVV10": {"on_each_member's_sign": {"agree": 5, "disagree": 0}, "on_each_pair's_order": {"agree": 6, "disagree": 0, "too_close_to_tell": 4}, "mean_difference": -0.008, "mean_absolute_difference_as_percent_of_the_mean_size": 1.6, "mean_absolute_difference_in_changes_between_members_as_percent_of_their_mean_size": 4.9}, "RPBE against r²SCAN+rVV10": {"on_each_member's_sign": {"agree": 5, "disagree": 0}, "on_each_pair's_order": {"agree": 6, "disagree": 0, "too_close_to_tell": 4}, "mean_difference": -0.006, "mean_absolute_difference_as_percent_of_the_mean_size": 1.2, "mean_absolute_difference_in_changes_between_members_as_percent_of_their_mean_size": 7.3}, "TASK against r²SCAN+rVV10": {"on_each_member's_sign": {"agree": 5, "disagree": 0}, "on_each_pair's_order": {"agree": 6, "disagree": 0, "too_close_to_tell": 4}, "mean_difference": 0.076, "mean_absolute_difference_as_percent_of_the_mean_size": 14.9, "mean_absolute_difference_in_changes_between_members_as_percent_of_their_mean_size": 7.3}}}, {"quantity": "the top electrode's effective screening length, in Å", "methods_and_checks": ["Each is a shorted, periodic stack at 0 K, relaxed in r²SCAN+rVV10 in VASP from one domain, with interfaces that the learned potential PET-MAD proposed. The other methods are single points on that structure. The electrodes are strained onto the film, by amounts and in cells that can differ between members. An alloy is one ordered arrangement. A stack with an electrode of pure Fe, Co or Ni has collinear spin, and any other has no spin, even if it's magnetic. A barrier is the distance from the Fermi level to the film's band edge, extrapolated to its outermost cations along the straight line of the electrostatic potential at its middle's atoms, whose slope is the field. In a polar (001) fluorite that line is fitted with a tail from each face, which falls to 31% a plane, so its field is the one that the middle would have without the faces' distortions. The effective screening length is ε₀ times the barrier's change on switching, over the displacement field's. A cubic electrode on a perovskite starts from one registry in both polarities, and otherwise each polarity has its own lowest interfaces. A change in their bonding can outweigh the imperfect screening, and reverse the sign. The barriers' changes on switching also miss our mark. Eight are a mean of 0.7 eV (130%) from measured ones, which is worse than guessing no change. SrRuO₃'s screening length on BaTiO₃ is 2.1 and 3.4 times two measured ones. An electrode twice as thick moved two stacks' changes by 0.05 eV (14 and 10%). Faces of nearly the same energy can have very different barriers, and the search can miss a lower one. Between HfO₂, Hf₀.₅Zr₀.₅O₂ and ZrO₂ on one electrode, beyond the usual shift between those films, 30% of the barriers differed by over 0.25 eV (14% of their mean), and the worst by 2.5 eV, which can reverse the change on switching. So such a difference may come from the face that was found, and not from the film or electrode."], "members": [{"member": "9 cation planes", "note": "It has doubts on carriers that may spill into the film in r²SCAN+rVV10 and its thinness.", "r²SCAN+rVV10": 0.039}, {"member": "13 cation planes", "note": "It has doubts on carriers that may spill into the film in r²SCAN+rVV10.", "r²SCAN+rVV10": 0.029}, {"member": "17 cation planes", "note": "It has doubts on a band edge that may pin a lower method.", "r²SCAN+rVV10": 0.025}, {"member": "21 cation planes", "note": "It has doubts on a band edge that may pin a lower method.", "r²SCAN+rVV10": 0.023}, {"member": "25 cation planes", "note": "It has doubts on a band edge that may pin a lower method.", "r²SCAN+rVV10": 0.022}]}, {"quantity": "the field along the polarisation, in MV/cm", "methods_and_checks": ["Each is a shorted, periodic stack at 0 K, relaxed in r²SCAN+rVV10 in VASP from one domain, with interfaces that the learned potential PET-MAD proposed. The other methods are single points on that structure. The electrodes are strained onto the film, by amounts and in cells that can differ between members. An alloy is one ordered arrangement. A stack with an electrode of pure Fe, Co or Ni has collinear spin, and any other has no spin, even if it's magnetic. A barrier is the distance from the Fermi level to the film's band edge, extrapolated to its outermost cations along the straight line of the electrostatic potential at its middle's atoms, whose slope is the field. In a polar (001) fluorite that line is fitted with a tail from each face, which falls to 31% a plane, so its field is the one that the middle would have without the faces' distortions. A cubic electrode on a perovskite starts from one registry in both polarities, and otherwise each polarity has its own lowest interfaces. A change in their bonding can outweigh the imperfect screening, and reverse the sign. The barriers' changes on switching also miss our mark. Eight are a mean of 0.7 eV (130%) from measured ones, which is worse than guessing no change. SrRuO₃'s screening length on BaTiO₃ is 2.1 and 3.4 times two measured ones. An electrode twice as thick moved two stacks' changes by 0.05 eV (14 and 10%). Faces of nearly the same energy can have very different barriers, and the search can miss a lower one. Between HfO₂, Hf₀.₅Zr₀.₅O₂ and ZrO₂ on one electrode, beyond the usual shift between those films, 30% of the barriers differed by over 0.25 eV (14% of their mean), and the worst by 2.5 eV, which can reverse the change on switching. So such a difference may come from the face that was found, and not from the film or electrode."], "members": [{"member": "9 cation planes", "note": "It has doubts on carriers that may spill into the film in r²SCAN+rVV10 and its thinness.", "r²SCAN+rVV10": -3.82, "PBEsol": -3.73, "LDA": -3.72, "RPBE": -3.76, "TASK": -4.31}, {"member": "13 cation planes", "note": "It has doubts on carriers that may spill into the film in r²SCAN+rVV10.", "r²SCAN+rVV10": -2.15, "PBEsol": -2.1, "LDA": -2.11, "RPBE": -2.12, "TASK": -2.45}, {"member": "17 cation planes", "note": "It has doubts on a band edge that may pin a lower method.", "r²SCAN+rVV10": -1.48, "PBEsol": -1.45, "LDA": -1.45, "RPBE": -1.46, "TASK": -1.7}, {"member": "21 cation planes", "note": "It has doubts on a band edge that may pin a lower method.", "r²SCAN+rVV10": -1.11, "PBEsol": -1.1, "LDA": -1.1, "RPBE": -1.1, "TASK": -1.29}, {"member": "25 cation planes", "note": "It has doubts on a band edge that may pin a lower method.", "r²SCAN+rVV10": -0.89, "PBEsol": -0.87, "LDA": -0.88, "RPBE": -0.88, "TASK": -1.03}], "agreement": {"margin": 0.3, "all methods": {"on_each_member's_sign": {"agree": 5, "disagree": 0}, "on_each_pair's_order": {"agree": 9, "disagree": 0, "too_close_to_tell": 1}}, "PBEsol against r²SCAN+rVV10": {"on_each_member's_sign": {"agree": 5, "disagree": 0}, "on_each_pair's_order": {"agree": 9, "disagree": 0, "too_close_to_tell": 1}, "mean_difference": 0.04, "mean_absolute_difference_as_percent_of_the_mean_size": 2.1, "mean_absolute_difference_in_changes_between_members_as_percent_of_their_mean_size": 2.8}, "LDA against r²SCAN+rVV10": {"on_each_member's_sign": {"agree": 5, "disagree": 0}, "on_each_pair's_order": {"agree": 9, "disagree": 0, "too_close_to_tell": 1}, "mean_difference": 0.038, "mean_absolute_difference_as_percent_of_the_mean_size": 2.0, "mean_absolute_difference_in_changes_between_members_as_percent_of_their_mean_size": 3.0}, "RPBE against r²SCAN+rVV10": {"on_each_member's_sign": {"agree": 5, "disagree": 0}, "on_each_pair's_order": {"agree": 9, "disagree": 0, "too_close_to_tell": 1}, "mean_difference": 0.026, "mean_absolute_difference_as_percent_of_the_mean_size": 1.4, "mean_absolute_difference_in_changes_between_members_as_percent_of_their_mean_size": 1.7}, "TASK against r²SCAN+rVV10": {"on_each_member's_sign": {"agree": 5, "disagree": 0}, "on_each_pair's_order": {"agree": 9, "disagree": 0, "too_close_to_tell": 1}, "mean_difference": -0.266, "mean_absolute_difference_as_percent_of_the_mean_size": 14.1, "mean_absolute_difference_in_changes_between_members_as_percent_of_their_mean_size": 11.9}}}]}